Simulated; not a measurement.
{"formula": "AgAu2PS4", "space_group": "I222", "property": "Bader charges", "method": {"name": "r²SCAN+rVV10, with Bader's analysis of the density", "program": "our DFT code", "known_error": "In our tests on over 100 crystals, our DFT code's and VASP's mean charges of an element differed by 0.01 e in the median, and by about 0.3 e at most, in perchlorates, where our DFT code's match a calculation with all the electrons."}, "notes": ["A Bader charge is not an oxidation state: in a salt it's usually smaller, and in an alloy it also counts how the atoms share the space.", "Our own script averages the atoms' charges, and gives any maximum of the density on a bond between two like atoms of a non-metal or metalloid to those atoms.", "The values leave out spin–orbit coupling.", "The remaining notes are on the crystal's structure and ground state.", "r²SCAN+rVV10 puts Cu's and Ag's filled d levels too high, so such a compound's gap is typically 0.6 to 1.1 eV too narrow, and can close.", "With spin–orbit coupling a gap in r²SCAN+rVV10 is usually too narrow, so it needn't be nearer the real one than the gap without."], "values": {"mean_charges_e": {"Ag": 0.48, "Au": 0.16, "P": 1.28, "S": -0.52}, "mean_basin_volumes_Å3": {"Ag": 20.0, "Au": 24.2, "P": 10.8, "S": 23.1}}, "structure": {"cell": {"a": 6.026, "b": 6.352, "c": 8.967}, "sites": [["Ag", "2a", 0, 0, 0], ["Au", "4h", 0.5, 0.2561, 0], ["P", "2d", 0, 0.5, 0], ["S", "8k", 0.1847, 0.3118, 0.8558]], "relaxed_in": "r²SCAN+rVV10", "starting_structure": "a calculated one from the Alexandria database"}, "ground_state": {"method": "r²SCAN+rVV10", "program": "our DFT code", "energy_above_hull_meV_per_atom": 40, "magnetic_order": "none"}, "run_times": {"this_property": ["Our DFT code, r²SCAN+rVV10 single point with Bader charges (8 atoms, 6×6×6 k-mesh): 30 s on 4 vCPUs (AMD EPYC)."]}}